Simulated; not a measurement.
{"formula": "Y2Ni2Pt5Al", "space_group": "P4/mbm", "property": "Bader charges", "method": {"name": "r²SCAN, with Bader's analysis of the density", "program": "our DFT code", "known_error": "In our tests on over 100 crystals, our DFT code's and VASP's mean charges of an element differed by 0.01 e in the median, and by about 0.3 e at most, in perchlorates, where our DFT code's match a calculation with all the electrons."}, "notes": ["Sites are numbered by element in the order of the structure's list, and are given only where an element's atoms differ by 0.05 e or more.", "A Bader charge is not an oxidation state: in a salt it's usually smaller, and in an alloy it also counts how the atoms share the space.", "Our own script averages the atoms' charges, and gives any maximum of the density on a bond between two like atoms of a non-metal or metalloid to those atoms.", "Electrons between the atoms, as in an electride, count as an atom's unless the density has a maximum there.", "The values leave out spin–orbit coupling."], "caution": "The crystal's structure or ground state is in some doubt; see the notes after the results.", "structure": {"cell": {"a": 9.189, "c": 3.857}, "sites": [["Y", "4g", 0.174, 0.674, 0], ["Ni", "4g", 0.3758, 0.8758, 0], ["Pt", "2c", 0, 0.5, 0.5], ["Pt", "8j", 0.0683, 0.2044, 0.5], ["Al", "2a", 0, 0, 0]], "relaxed_in": "r²SCAN", "starting_structure": "a calculated one from the Alexandria database"}, "values": {"mean_charges_e": {"Y": 1.81, "Ni": -0.04, "Pt": -1.06, "Al": 1.76}, "charges_of_unlike_sites_e": {"Pt1": -0.82, "Pt2": -1.12}, "mean_basin_volumes_Å3": {"Y": 13.3, "Ni": 11.1, "Pt": 21.2, "Al": 7.8}}, "ground_state": {"method": "r²SCAN", "program": "our DFT code", "energy_above_hull_meV_per_atom": 47, "magnetic_order": "ferromagnetic"}, "notes_on_the_results": {"notes": ["The remaining notes are on the crystal's structure and ground state.", "DFT often gives a metal weak moments that the real one lacks, so this one's may not be real."]}, "run_times": {"this_property": ["Our DFT code, r²SCAN single point with Bader charges (20 atoms, 288 k-points, spin-polarised): 2.2 min on 16 vCPUs (Intel Xeon)."]}}